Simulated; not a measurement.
{"formula": "C20H22F4I2N4O2", "space_group": "P-1", "property": "electric field gradients and quadrupole couplings", "method": {"name": "r²SCAN+rVV10", "program": "dft", "known_error": "In our tests on 74 crystals, 83 quadrupole couplings of various elements lay typically 10% from the measured ones, and within 25% four times in five, though small ones can be far off."}, "notes": ["The gradients are for atoms at rest. Vzz is the tensor's principal value of largest size. A coupling is the size of eQVzz/h, for the isotope's tabulated quadrupole moment Q (Stone, IAEA, INDC(NDS)-0833, 2021). A site's number counts its element's sites in the structure's order.", "Spin–orbit coupling is left out, which can move the gradients at and beside I. In our tests it moved some heavy elements' by next to nothing, and Bi's in Bi₂Se₃ by over half.", "Our tests had no ²H, and no ¹⁴N in a molecule. Where water or a CH₃, NH₃ or NH₄ group turns, a measured coupling is an average, and can be far smaller.", "The remaining notes are on the crystal's structure and ground state.", "In a crystal of molecules, the gap in r²SCAN+rVV10 was typically 35 to 45% narrower than by G₀W₀ in our tests.", "With spin–orbit coupling a gap in r²SCAN+rVV10 is usually too narrow, so it needn't be nearer the real one than the gap without."], "caution": "Some of these results are doubtful; see the notes after them.", "structure": {"cell": {"a": 4.865, "b": 5.023, "c": 22.332, "alpha": 95.37, "beta": 92.71, "gamma": 91.36}, "sites": [["C", "2i", 0.0485, 0.4223, 0.0264], ["C", "2i", 0.1306, 0.6895, 0.586], ["C", "2i", 0.1858, 0.4338, 0.3397], ["C", "2i", 0.2596, 0.939, 0.5646], ["C", "2i", 0.2782, 0.5528, 0.7754], ["C", "2i", 0.3057, 0.1134, 0.251], ["C", "2i", 0.3591, 0.3486, 0.2885], ["C", "2i", 0.3482, 0.7905, 0.8103], ["C", "2i", 0.4405, 0.8747, 0.5118], ["C", "2i", 0.428, 0.4814, 0.7256], ["H", "2i", 0.0152, 0.5729, 0.5487], ["H", "2i", 0.0968, 0.0459, 0.3561], ["H", "2i", 0.0963, 0.0723, 0.5519], ["H", "2i", 0.1129, 0.4259, 0.7886], ["H", "2i", 0.1385, 0.9766, 0.2594], ["H", "2i", 0.2885, 0.5572, 0.6019], ["H", "2i", 0.239, 0.8511, 0.8505], ["H", "2i", 0.3225, 0.7572, 0.4749], ["H", "2i", 0.3823, 0.0491, 0.6018], ["H", "2i", 0.3839, 0.2959, 0.6976], ["H", "2i", 0.3912, 0.2514, 0.4746], ["O", "2i", 0.1636, 0.6746, 0.3566], ["N", "2i", 0.0528, 0.242, 0.3657], ["N", "2i", 0.4477, 0.0454, 0.2026], ["I", "2i", 0.2254, 0.6892, 0.1026], ["F", "2i", 0.1673, 0.7158, 0.9553], ["F", "2i", 0.2386, 0.2486, 0.0078]], "relaxed_in": "r²SCAN+rVV10", "starting_structure": "a measured one from the Crystallography Open Database"}, "values": {"sites": {"C1": {"Vzz_1e21_V_per_m2": 3.06, "asymmetry": 0.9}, "C2": {"Vzz_1e21_V_per_m2": 2.93, "asymmetry": 0.08}, "C3": {"Vzz_1e21_V_per_m2": 3.28, "asymmetry": 0.36}, "C4": {"Vzz_1e21_V_per_m2": 0.58, "asymmetry": 0.88}, "C5": {"Vzz_1e21_V_per_m2": 3.1, "asymmetry": 0.03}, "C6": {"Vzz_1e21_V_per_m2": 2.95, "asymmetry": 0.5}, "C7": {"Vzz_1e21_V_per_m2": 2.2, "asymmetry": 0.56}, "C8": {"Vzz_1e21_V_per_m2": 3.46, "asymmetry": 0.63}, "C9": {"Vzz_1e21_V_per_m2": -0.44, "asymmetry": 0.35}, "C10": {"Vzz_1e21_V_per_m2": 3.82, "asymmetry": 0.12}, "H1": {"Vzz_1e21_V_per_m2": 2.68, "asymmetry": 0.06, "isotope": "2H", "quadrupole_coupling_size_MHz": 0.185, "highest_NQR_line_MHz": 0.142}, "H2": {"Vzz_1e21_V_per_m2": 3.16, "asymmetry": 0.2, "isotope": "2H", "quadrupole_coupling_size_MHz": 0.218, "highest_NQR_line_MHz": 0.175}, "H3": {"Vzz_1e21_V_per_m2": 2.71, "asymmetry": 0.04, "isotope": "2H", "quadrupole_coupling_size_MHz": 0.187, "highest_NQR_line_MHz": 0.142}, "H4": {"Vzz_1e21_V_per_m2": 2.86, "asymmetry": 0.06, "isotope": "2H", "quadrupole_coupling_size_MHz": 0.198, "highest_NQR_line_MHz": 0.151}, "H5": {"Vzz_1e21_V_per_m2": 2.79, "asymmetry": 0.09, "isotope": "2H", "quadrupole_coupling_size_MHz": 0.193, "highest_NQR_line_MHz": 0.149}, "H6": {"Vzz_1e21_V_per_m2": 2.68, "asymmetry": 0.06, "isotope": "2H", "quadrupole_coupling_size_MHz": 0.185, "highest_NQR_line_MHz": 0.142}, "H7": {"Vzz_1e21_V_per_m2": 2.74, "asymmetry": 0.07, "isotope": "2H", "quadrupole_coupling_size_MHz": 0.189, "highest_NQR_line_MHz": 0.145}, "H8": {"Vzz_1e21_V_per_m2": 2.67, "asymmetry": 0.02, "isotope": "2H", "quadrupole_coupling_size_MHz": 0.184, "highest_NQR_line_MHz": 0.139}, "H9": {"Vzz_1e21_V_per_m2": 2.68, "asymmetry": 0.03, "isotope": "2H", "quadrupole_coupling_size_MHz": 0.185, "highest_NQR_line_MHz": 0.14}, "H10": {"Vzz_1e21_V_per_m2": 2.86, "asymmetry": 0.04, "isotope": "2H", "quadrupole_coupling_size_MHz": 0.198, "highest_NQR_line_MHz": 0.15}, "H11": {"Vzz_1e21_V_per_m2": 2.74, "asymmetry": 0.03, "isotope": "2H", "quadrupole_coupling_size_MHz": 0.189, "highest_NQR_line_MHz": 0.143}, "O": {"Vzz_1e21_V_per_m2": -14.7, "asymmetry": 0.38, "isotope": "17O", "quadrupole_coupling_size_MHz": 9.13, "highest_NQR_line_MHz": 2.66}, "N1": {"Vzz_1e21_V_per_m2": -7.1, "asymmetry": 0.3, "isotope": "14N", "quadrupole_coupling_size_MHz": 3.51, "highest_NQR_line_MHz": 2.89}, "N2": {"Vzz_1e21_V_per_m2": -9.15, "asymmetry": 0.3, "isotope": "14N", "quadrupole_coupling_size_MHz": 4.52, "highest_NQR_line_MHz": 3.74}, "I": {"Vzz_1e21_V_per_m2": 121, "asymmetry": 0.01, "Vzz_axis": "towards a neighbouring C", "isotope": "127I", "quadrupole_coupling_size_MHz": 2015, "highest_NQR_line_MHz": 604}, "F1": {"Vzz_1e21_V_per_m2": 27.9, "asymmetry": 0.02}, "F2": {"Vzz_1e21_V_per_m2": 27.9, "asymmetry": 0.03}}}, "ground_state": {"method": "r²SCAN+rVV10", "program": "dft", "energy_above_hull_meV_per_atom": 289, "magnetic_order": "none"}, "notes_on_the_results": {"notes": ["By Löwdin's projections, I's p orbital along the axis of Vzz holds 1.06 electrons, and the two across it 1.95 each on average. These counts move charge from anions to cations, so they compare only between sites with like neighbours, and to about 0.03 electron. In our tests such counts followed large changes of a gradient, but not always those of about 10%.", "Where the asymmetry is near 1, Vzz's sign and axis say little."]}, "run_times": {"this_property": ["r²SCAN+rVV10 single point with electric field gradients (54 atoms, 80 k-points): 18 s on 16 vCPUs (AMD EPYC).", "r²SCAN+rVV10 single point (54 atoms, 80 k-points): 54 s on 16 vCPUs (Intel Xeon).", "Together these used 19 vCPU-minutes."]}}